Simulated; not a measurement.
{"formula": "Na2SrHgSb2", "space_group": "Pmc2_1", "property": "band gap", "method": {"name": "HSE06, without phonons or spin–orbit coupling, but for the values that name the coupling", "program": "dft", "known_error": "In our tests on 27 semiconductors to which it gave under 1 eV, HSE06 missed the measured gap by 0.2 eV on average."}, "notes": ["The change that spin–orbit coupling makes to the gap is from HSE06 made self-consistent with it.", "The gap with the coupling is the one to compare with measurement.", "In our tests on 16 gaps under 4 eV, HSE06 with the coupling was 0.2 eV narrower than measured on average, and it can be 1 eV narrower in an ionic crystal."], "caution": "Some of these results are doubtful; see the notes after them.", "values": {"band_gap_eV": 0.27, "gap_type": "direct", "valence_top_at": "Γ", "conduction_bottom_at": "Γ", "least_direct_gap_eV": 0.27, "band_gap_with_spin_orbit_eV": 0.09, "least_direct_gap_with_spin_orbit_eV": 0.09}, "structure": {"cell": {"a": 4.741, "b": 9.076, "c": 8.077}, "sites": [["Na", "2a", 0, 0.1682, 0], ["Na", "2b", 0.5, 0.076, 0.3272], ["Sr", "2a", 0, 0.4451, 0.3735], ["Hg", "2b", 0.5, 0.3129, 0.7137], ["Sb", "2a", 0, 0.1531, 0.6173], ["Sb", "2b", 0.5, 0.3713, 0.0902]], "relaxed_in": "r²SCAN+rVV10", "starting_structure": "a calculated one from the Alexandria database"}, "ground_state": {"method": "r²SCAN+rVV10", "program": "dft", "energy_above_hull_meV_per_atom": 0, "band_gap_eV": 0.11, "band_gap_with_spin_orbit_eV": 0.0, "magnetic_order": "none"}, "notes_on_the_results": {"notes": ["In so narrow a gap the coupling may have inverted the bands, which this calculation doesn't check."]}, "run_times": {"this_property": ["HSE06 single point with band energies, 10 runs (12 atoms): from 11 s (12 k-points, bands at 4 k-points) to 38 s (54 k-points, bands at 5 k-points) on 16 vCPUs (AMD EPYC), summing to 4.2 min.", "HSE06+SOC single point (12 atoms, 45 k-points): 2.5 min on 32 vCPUs (Intel Xeon).", "HSE06+SOC single point with band energies, 4 runs (12 atoms, 45 k-points): from 3.8 min (bands at 7 k-points) to 8.3 min (bands at 12 k-points) on 32 vCPUs (Intel Xeon), summing to 21 min.", "Together these used 14 vCPU-hours."]}}